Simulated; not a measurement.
{"formula": "FeCo10B3", "space_group": "Fm-3m", "property": "magnetic moments under pressure", "method": {"name": "r²SCAN, from cells of slightly less and more volume with the shape and atoms relaxed, at 0 K", "program": "dft", "known_error": "In our tests of r²SCAN on three strongly magnetic metals, the net moment's fall with pressure was within 12% of the measured one in two of them, but three times too small in YFe₂, and in 29 crystals whose d ln m/d ln V was 1 or more, another meta-GGA found no magnetic order in half, and typically differed by a factor of two in the rest."}, "notes": ["The remaining notes are on the crystal's structure and ground state.", "r²SCAN puts the magnetic metals Cr, Fe and Co too low in energy beside many of their compounds, so one that has been made can seem unstable, most of all where that element is among its competing phases.", "r²SCAN can give a metal moments that are too large, or that the real one lacks, and can choose the wrong order."], "values": {"log_moment_slope_with_log_volume": 0.84, "hydrostatic_bulk_modulus_GPa": 226}, "structure": {"cell": {"a": 10.345}, "sites": [["Fe", "8c", 0.25, 0.25, 0.25], ["Co", "32f", 0.3804, 0.3804, 0.3804], ["Co", "48h", 0, 0.1686, 0.1686], ["B", "24e", 0.2785, 0, 0]], "relaxed_in": "r²SCAN", "starting_structure": "a calculated one from the Alexandria database"}, "ground_state": {"method": "r²SCAN", "program": "dft", "energy_above_hull_meV_per_atom": 71, "magnetic_order": "ferromagnetic"}, "notes_on_the_results": {"notes": ["With 2% less and more volume (steps of 0.02 in ln V), and the shape and atoms relaxed, in the same magnetic order, the pressure changes by +4.72 and −4.31 GPa, which is a bulk modulus of 226 GPa.", "The integral of the spin density's size, which is 1.46 μB per atom, changes by −1.75% when squeezed and by +1.62% when stretched, so d ln m/d ln V is 0.84. The net moment changes by −0.300 and +0.272 μB per formula unit."]}, "run_times": {"this_property": ["r²SCAN relaxation in a fixed cell, 3 runs (28 atoms, 7×7×7 k-mesh, spin-polarised): from 46 s (3 steps) to 61 s (4 steps) on 16 vCPUs (AMD EPYC), summing to 2.5 min."]}}